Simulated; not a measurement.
{"formula": "Ca3GeTe4", "space_group": "Pmn2_1", "property": "Bader charges", "method": {"name": "r²SCAN+rVV10, with Bader's analysis of the density", "program": "our DFT code", "known_error": "In our tests on over 100 crystals, our DFT code's and VASP's mean charges of an element differed by 0.01 e in the median, and by about 0.3 e at most, in perchlorates, where our DFT code's match a calculation with all the electrons."}, "notes": ["Sites are numbered by element in the order of the structure's list, and are given only where an element's atoms differ by 0.05 e or more.", "A Bader charge is not an oxidation state: in a salt it's usually smaller, and in an alloy it also counts how the atoms share the space.", "Our own script averages the atoms' charges, and gives any maximum of the density on a bond between two like atoms of a non-metal or metalloid to those atoms.", "The values leave out spin–orbit coupling.", "The remaining notes are on the crystal's structure and ground state.", "The gap in r²SCAN+rVV10 is typically 20 to 30% too narrow, by our tests.", "With spin–orbit coupling a gap in r²SCAN+rVV10 is usually too narrow, so it needn't be nearer the real one than the gap without."], "values": {"mean_charges_e": {"Ca": 1.47, "Ge": 0.49, "Te": -1.22}, "charges_of_unlike_sites_e": {"Te1": -1.12, "Te2": -1.12, "Te3": -1.33}, "mean_basin_volumes_Å3": {"Ca": 14.7, "Ge": 22.4, "Te": 46.0}}, "structure": {"cell": {"a": 12.582, "b": 6.309, "c": 6.31}, "sites": [["Ca", "2a", 0, 0.2454, 0], ["Ca", "4b", 0.25, 0.2491, 0.4967], ["Ge", "2a", 0, 0.7849, 0.5355], ["Te", "2a", 0, 0.2264, 0.5021], ["Te", "2a", 0, 0.7479, 0.977], ["Te", "4b", 0.2441, 0.7497, 0.4975]], "relaxed_in": "r²SCAN+rVV10", "starting_structure": "a calculated one from the Alexandria database"}, "ground_state": {"method": "r²SCAN+rVV10", "program": "our DFT code", "energy_above_hull_meV_per_atom": 38, "magnetic_order": "none"}, "run_times": {"this_property": ["Our DFT code, r²SCAN+rVV10 single point with Bader charges (16 atoms, 72 k-points): 72 s on 4 vCPUs (AMD EPYC)."]}}